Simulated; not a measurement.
{"formula": "BaCa3Si10O6N12", "space_group": "P1", "property": "Pockels effect", "method": {"name": "r²SCAN perturbation theory for χ⁽²⁾, the Raman tensors, the Born charges and the vibrations at Γ, in a clamped cell at 0 K and at low optical frequency", "program": "The DFT code for χ⁽²⁾, the Raman tensors and the refractive indices for the vibrations, the Born charges and the clamped permittivity for the crystal's structure, with our own scripts for combining those by Veithen, Gonze and Ghosez's formula", "known_error": "In our tests on ten bulk crystals with gaps over 1.5 eV in r²SCAN, a main entry was typically 16% from the measured one and 0.6 to 1.3 times it, but three or four times off against films of AlN and GaN, and other entries were rougher."}, "notes": ["r is in Voigt's notation, with x along a and y in the plane of a and b. Symmetry gives the entries that aren't listed, and all change sign in the inverted crystal.", "Each largest value is over all polarisations of the light and directions of the field. The field's sense, which isn't given, is the one that makes r positive, and its parts' signs follow that.", "A field E changes the refractive index n by −n³rE/2.", "The electrons' and the ions' parts are given for the six largest entries only.", "The remaining notes are on the crystal's structure and ground state.", "The gap in r²SCAN is typically 20 to 30% too narrow, by our tests."], "structure": {"cell": {"a": 4.841, "b": 7.093, "c": 12.474, "alpha": 73.11, "beta": 84.8, "gamma": 70.55}, "sites": [["Ba", "1a", 0.0068, 0.0006, 0.0006], ["Ca", "1a", 0.242, 0.5839, 0.5282], ["Ca", "1a", 0.5961, 0.9045, 0.5269], ["Ca", "1a", 0.9112, 0.2688, 0.4844], ["Si", "1a", 0.092, 0.6381, 0.2512], ["Si", "1a", 0.0998, 0.9005, 0.7291], ["Si", "1a", 0.2813, 0.316, 0.1203], ["Si", "1a", 0.2917, 0.4474, 0.8629], ["Si", "1a", 0.4733, 0.8647, 0.2696], ["Si", "1a", 0.4804, 0.151, 0.7097], ["Si", "1a", 0.6568, 0.5675, 0.1193], ["Si", "1a", 0.6676, 0.6975, 0.8622], ["Si", "1a", 0.8533, 0.1107, 0.2515], ["Si", "1a", 0.8602, 0.3809, 0.7306], ["O", "1a", 0.091, 0.8928, 0.5996], ["O", "1a", 0.0913, 0.5083, 0.3804], ["O", "1a", 0.4345, 0.7938, 0.4035], ["O", "1a", 0.4343, 0.2217, 0.5737], ["O", "1a", 0.775, 0.1112, 0.3797], ["O", "1a", 0.7777, 0.5247, 0.6017], ["N", "1a", 0.0171, 0.532, 0.1528], ["N", "1a", 0.0267, 0.6979, 0.8271], ["N", "1a", 0.2104, 0.1022, 0.2149], ["N", "1a", 0.2241, 0.3403, 0.7592], ["N", "1a", 0.2614, 0.2997, 0.9897], ["N", "1a", 0.419, 0.6869, 0.2119], ["N", "1a", 0.4397, 0.9093, 0.7579], ["N", "1a", 0.5575, 0.7187, 0.9885], ["N", "1a", 0.6349, 0.481, 0.8286], ["N", "1a", 0.6251, 0.3173, 0.1519], ["N", "1a", 0.8176, 0.8844, 0.2308], ["N", "1a", 0.8315, 0.1348, 0.7405]], "relaxed_in": "r²SCAN", "starting_structure": "a calculated one from the Materials Project"}, "values": {"largest_r_pm_per_V": 1.52, "largest_n3r_pm_per_V": 10.7, "largest_n3r_over_the_permittivity_along_the_field_pm_per_V": 1.07, "of_the_largest_r": {"light_polarised": "at θ = 40° from z and φ = 170° from x", "field": "at θ = 50° from z and φ = 159° from x", "electrons_part_pm_per_V": 0.59, "ions_part_pm_per_V": 0.93, "clamped_permittivity_along_the_field": 11.3, "vibrations_that_give_most": [{"frequency_cm-1": 73, "part_pm_per_V": 0.36, "kinetic_energy": "74% on Ba and 11% on Si"}, {"frequency_cm-1": 107, "part_pm_per_V": 0.35, "kinetic_energy": "35% on Si, 26% on Ca, 26% on N and 12% on O"}]}, "of_the_largest_n3r_over_the_permittivity": {"light_polarised": "at θ = 44° from z and φ = 162° from x", "field": "at θ = 26° from z and φ = 163° from x", "refractive_index": 1.918, "r_pm_per_V": 1.4, "electrons_part_pm_per_V": 0.63, "ions_part_pm_per_V": 0.77, "clamped_permittivity_along_the_field": 9.24, "vibrations_that_give_most": [{"frequency_cm-1": 107, "part_pm_per_V": 0.21, "kinetic_energy": "35% on Si, 26% on Ca, 26% on N and 12% on O"}]}, "r_pm_per_V": {"r31": 0.82, "r53": 0.63, "r52": 0.5, "r51": -0.48, "r33": -0.38, "r63": 0.36, "r61": -0.34, "r42": 0.33, "r11": 0.29, "r13": -0.22, "r41": -0.2, "r23": -0.2, "r22": -0.17, "r62": -0.15, "r21": 0.14, "r12": -0.12, "r32": 0.09, "r43": -0.07}, "electrons_parts_pm_per_V": {"r31": 0.36, "r53": 0.34, "r52": 0.18, "r51": -0.14, "r33": -0.22, "r63": 0.18}, "ions_parts_pm_per_V": {"r31": 0.47, "r53": 0.28, "r52": 0.31, "r51": -0.34, "r33": -0.15, "r63": 0.17}, "refractive_indices_for_light_polarised": {"at θ = 19° from z and φ = −28° from x": 1.895, "at θ = 74° from z and φ = 119° from x": 1.913, "at θ = 80° from z and φ = −149° from x": 1.941}}, "ground_state": {"method": "r²SCAN", "program": "dft", "energy_above_hull_meV_per_atom": 4, "magnetic_order": "none"}, "notes_on_the_results": {"notes": ["The electrons' response keeps r²SCAN's own gap, which is about 3.7 eV on its k-mesh, though a mesh can miss the band edges. The cell is clamped, as above its acoustic resonances, so the part that a piezoelectric strain adds is left out.", "The product n³r is largest for about the same light and field as r.", "The structure was relaxed with older ones. The vibrations and the Born charges have the older ones too."]}, "run_times": {"this_property": ["r²SCAN DFPT Γ-point phonons, permittivity and Born charges with their ground state (32 atoms, 24 k-points, further k-points of its own for the field's response): 4.9 min on 16 vCPUs (Intel Xeon).", "r²SCAN DFPT Raman tensors and χ⁽²⁾ with their ground state (32 atoms, 24 k-points, further k-points of its own for the field's response): 6.7 min on 16 vCPUs (Intel Xeon).", "Together these used 3.1 vCPU-hours."]}}